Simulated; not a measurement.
{"formula": "Al2O3", "space_group": "C2/m", "property": "point defect", "of": {"defect": "F on O's site", "site": ["O", "4i", 0.1606, 0, 0.6089]}, "method": {"name": "DD-RSH-CAM supercell at one k-point, with the atoms relaxed from where r²SCAN left them after a search in PBEsol, and corrected for its size, with r²SCAN's changes of energy in a larger supercell of 190 atoms", "program": "VASP 6.6.1, with our DFT code for the band gap and the permittivities, and pydefect 0.10.1 for the correction", "known_error": "Seventeen donors' levels were 0.19 eV from measured ones on average, but the six deeper than 0.1 eV were 0.4 off and the worst 1.7; those tests had no larger supercell and no relaxation in the hybrid."}, "notes": ["An element's sites are numbered in the order in which the structure lists them.", "The remaining notes are on the crystal's structure and ground state.", "A real form can lie above another if it is made at high pressure or temperature. DFT can also misrank two forms, as r²SCAN puts rutile above anatase, and hcp Co above bcc.", "The gap in r²SCAN is typically 20 to 30% too narrow, by our tests."], "caution": "Some of these results are doubtful; see the notes after them.", "structure": {"cell": {"a": 11.809, "b": 2.91, "c": 5.62, "beta": 104.05}, "sites": [["Al", "4i", 0.0904, 0, 0.2957], ["Al", "4i", 0.342, 0, 0.1828], ["O", "4i", 0.1606, 0, 0.6089], ["O", "4i", 0.1735, 0, 0.067], ["O", "4i", 0.4952, 0, 0.7573]], "relaxed_in": "r²SCAN", "starting_structure": "a measured one from the Crystallography Open Database"}, "values": {"stable_charges": null, "transition_levels": null}, "ground_state": {"method": "r²SCAN", "program": "our DFT code", "energy_above_hull_meV_per_atom": 21, "magnetic_order": "none"}, "notes_on_the_results": {"notes": ["Charges from +1 to −1 were calculated, in a supercell of 100 atoms whose images lie 10.2 Å apart. There, at one mean-value k-point, away from Γ, VASP relaxed 36 defect structures with PBEsol, and then, with r²SCAN, the best at each charge that the defect held. A relaxation stops, often at its first step in the second functional, once it is predicted to gain under 4 meV more in the first or 8 meV in the second, and that gain is counted. One that runs out of steps may have up to 50 meV left. The size correction (after Kumagai and Oba) uses a static permittivity of 8.0 to 8.5 by axis. Each of three sites of O had its own search through the charges. The numbers here are for the site O1, on which the defect costs least in PBEsol at a charge of +1.", "VASP then relaxed the perfect cell and two of the defect's structures in DD-RSH-CAM, on the same lattice. The perfect cell's atoms moved by up to 0.03 Å, which gained 0.08 eV, and the defect's structures were given the same moves beforehand. The valence-band top is the perfect cell's highest level, moved by r²SCAN's step from its k-point to the true top. The gap of 8.69 eV is DD-RSH-CAM's by our DFT code on r²SCAN's structure, plus the 0.02 eV by which relaxing widened it at the cell's k-point. DD-RSH-CAM's share of exact exchange falls from 100% at short range to 34% at long range, which is the inverse of the crystal's electronic permittivity, and is half way between at 0.3 Å.", "With r²SCAN, VASP also relaxed the states that are stable or nearly so in a larger supercell, of 190 atoms whose images lie 12.9 Å apart, and corrected them likewise. That changed their energies by 0.00 eV at +1 and +0.02 eV at −1. DD-RSH-CAM wasn't run in that cell, and its energies at those charges are given the same changes.", "Its levels in DD-RSH-CAM aren't settled, since not every run finished soundly.", "Counting from the valence-band top, the study from r²SCAN's energies, in HSE06's gap of 6.6 eV, has (+1/−1) unsettled at 6.13 eV.", "These further numbers aren't settled. DD-RSH-CAM has only a state at a charge of +1, and so no level.", "The remaining notes are on the crystal's structure and ground state.", "The crystal lies 21 meV per atom above another structure of this formula, a measured one (COD 2300448) in space group R-3c."]}, "run_times": {"this_property": ["Our DFT code, r²SCAN DFPT permittivity and Born charges with their ground state (10 atoms, 96 k-points, further k-points of its own for the field's response): 11 s on 4 vCPUs (Intel Xeon 6975P-C).", "Our DFT code, RPA@r²SCAN dielectric matrix at one q-point with its ground state (10 atoms, 6 k-points, 841 empty bands, 150 eV screening cutoff): 10 s on 4 vCPUs (AMD EPYC).", "Our DFT code, DD-RSH-CAM single point (10 atoms, 80 k-points): 19 s on 16 vCPUs (Intel Xeon).", "Our DFT code, DD-RSH-CAM's screened stand-in single point with band energies (10 atoms, 80 k-points, bands at 3 k-points): 31 s on 16 vCPUs (AMD EPYC).", "Our DFT code, r²SCAN single point (10 atoms, 96 k-points): 4 s on 4 vCPUs (AMD EPYC 9R45).", "Our DFT code, HSE06 single point with band energies (10 atoms, 80 k-points, bands at 3 k-points): 26 s on 16 vCPUs (AMD EPYC).", "Our DFT code, r²SCAN single point with band energies (10 atoms, 200 k-points, bands at 4 k-points): 7 s on 4 vCPUs (AMD EPYC).", "Our DFT code, r²SCAN DFPT Γ-point phonons, permittivity and Born charges with their ground state (10 atoms, 96 k-points, further k-points of its own for the field's response): 26 s on 4 vCPUs (Intel Xeon 6975P-C).", "pydefect, finite-size charge corrections, 51 runs: 2 to 3 s each on 4 vCPUs, summing to 1.9 min.", "Its runs, timed or not, include those on the perfect crystal, and the semilocal search for the defect's structures."]}}